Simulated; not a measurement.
{"formula": "CuFeIO6", "space_group": "Pc", "property": "refractive index and optical absorption", "method": {"name": "r²SCAN by independent particles, moved to HSE06's gap, without excitons, local fields, phonons or spin–orbit coupling", "program": "dft", "known_error": "We have no test on magnets, and in our tests on 54 other crystals with direct gaps over 1.2 eV, it missed the refractive index measured below the gap by 3% on average."}, "notes": ["The onsets share the error of HSE06's gap. In our tests on 44 magnetic insulators of 3d metals, HSE06 missed the measured gap, mostly an edge of absorption, by 0.7 eV on average, and was usually too wide.", "The remaining notes are on the crystal's structure and ground state.", "r²SCAN can choose the wrong magnetic order, or give one to a crystal that really has none."], "caution": "Some of these results are doubtful; see the notes after them.", "values": {"refractive_index_at_long_wavelengths": 2.33, "electronic_permittivity": 5.43, "refractive_index_at_589_nm": 2.51, "refractive_index_at_589_nm_by_polarisation": {"nearly perpendicular to the bc plane": 2.49, "along b": 2.51, "at 9° from c": 2.52}, "birefringence_at_long_wavelengths": 0.056, "birefringence_at_589_nm": 0.038, "abbe_number": 6.8, "onset_of_direct_absorption_at_1_per_μm_eV": 2.77, "onset_above_band_gap_eV": 0.02, "onset_of_direct_absorption_at_10_per_μm_eV": 2.82, "direct_absorption_at_589_nm_per_μm": 0, "efficiency_of_an_ideal_solar_cell_0.5_μm_thick_by_direct_absorption_percent": 7.5}, "structure": {"cell": {"a": 4.628, "b": 4.621, "c": 10.051, "beta": 115.57}, "sites": [["Cu", "2a", 0, 0.2395, 0], ["Fe", "2a", 0.3345, 0.265, 0.3287], ["I", "2a", 0.6729, 0.2383, 0.666], ["O", "2a", 0.0213, 0.4251, 0.8263], ["O", "2a", 0.3331, 0.0559, 0.506], ["O", "2a", 0.3922, 0.4795, 0.1738], ["O", "2a", 0.6296, 0.0315, 0.8158], ["O", "2a", 0.7087, 0.4381, 0.5085], ["O", "2a", 0.9711, 0.0532, 0.1666]], "relaxed_in": "r²SCAN", "starting_structure": "a calculated one from the Alexandria database"}, "ground_state": {"method": "r²SCAN", "program": "dft", "energy_above_hull_meV_per_atom": 19, "magnetic_order": "antiferromagnetic"}, "notes_on_the_results": {"notes": ["Every transition is moved up by 2.03 eV, which makes the least direct gap 2.75 eV, as in HSE06. That is also its band gap.", "The transition across r²SCAN's least direct gap is forbidden or nearly so: its Kane energy 2|p|²/m is under 0.01 eV. The first transition at that point whose mean Kane energy is 1 eV or more lies 2.38 eV higher. But absorption is strong just above that gap, so the transition across the least direct gap doesn't describe the edge.", "The polarisations' onsets lie close together: their spread, from where one reaches 1 per μm to where all do, is 0.02 eV.", "Up to 10 eV, the mean ε₂, smoothed by 0.1 eV, has 5 peaks, of which the lowest in energy and the most prominent are 2.3 at 2.9 eV, 4.4 at 3.4 eV, 5.2 at 5.4 eV and 3.2 at 9.5 eV.", "Sunlight (AM1.5G) offers 3.5 mA/cm² above the band gap of 2.75 eV, of which a film 500 nm thick on a mirror, with no reflection at its front, absorbs 3.3. With only the radiative loss of a perfect absorber with that gap, a film's efficiency would be 7.5%. That is as uncertain as the absorption near the edge.", "The shift exceeds the gap that it corrects, so the strength of the absorption near the edge is uncertain. Where that absorption is strong, the index is uncertain too, even at long wavelengths. In a magnet one shift for all transitions is crude, and those within an ion's own shell, which colour many such crystals, are missing. If p, d or f levels of I form a band edge, spin–orbit coupling mixes them, which can brighten a weak or forbidden transition, though not one that parity forbids.", "The remaining notes are on the crystal's structure and ground state.", "The crystal's relaxation began in space group P4_2nm with 18 atoms in the primitive cell, and didn't keep that symmetry.", "Against the structure on which the magnetic orders were first compared, the lowest one's relaxation strains the crystal by up to 2.2% and shifts atoms by up to 0.15 Å.", "Without a U, the gap in r²SCAN of a compound with moments on an open d shell can be several times too narrow."]}, "run_times": {"this_property": ["HSE06 single point with band energies (36 atoms, 20 k-points, bands at 11 k-points, spin-polarised): 4.3 min on 16 vCPUs (Intel Xeon).", "r²SCAN single point with independent-particle optics (36 atoms, 128 k-points, 288 bands, k·p interpolation between the k-points, spin-polarised): 10 min on 16 vCPUs (Intel Xeon).", "r²SCAN single point with independent-particle optics (36 atoms, 128 k-points, 1 k-point for the optics, 64 empty bands, spin-polarised): 4.4 min on 16 vCPUs (Intel Xeon).", "Together these used 5.0 vCPU-hours."]}}